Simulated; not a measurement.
{"formula": "CuCoF4", "space_group": "Cmmm", "property": "magnetic ordering temperature, exchange couplings and magnons", "method": {"name": "r²SCAN+U (U = 2.3 eV on Co) fit to collinear orders' energies, with a classical Monte Carlo", "program": "The DFT code and UppASD 6.0.2", "known_error": "On oxides and fluorides with a U it was mostly too low, and came within a quarter of the measured ordering temperature for 7 of 9 in our first test but only 1 of 11 in a second, where it gave 0.1 to 2 times the measured one, and it was far too high for a ferromagnetic iodide."}, "notes": ["The couplings are from the energies of collinear orders, with the relaxed crystal held. 15 runs were made, in cells of up to 24 atoms. The k-meshes have 96 to 250 points.", "The Curie–Weiss temperature is much rougher than an ordering temperature, and can have the wrong sign where couplings compete.", "With a U the couplings and magnons may still be too strong. Classical spins order too low, which can hide that in the temperature.", "The remaining notes are on the crystal's structure and ground state.", "r²SCAN+U can choose the wrong magnetic order, or give one to a crystal that really has none."], "caution": "Some of these results are doubtful; see the notes after them.", "structure": {"cell": {"a": 6.597, "b": 6.375, "c": 3.243}, "sites": [["Cu", "2a", 0, 0, 0], ["Co", "2c", 0.5, 0, 0.5], ["F", "4h", 0.2002, 0, 0.5], ["F", "4i", 0, 0.2969, 0]], "relaxed_in": "r²SCAN+U (U = 2.3 eV on Co)", "starting_structure": "a calculated one from the Open Quantum Materials Database"}, "values": {"curie_temperature_K": null}, "ground_state": {"method": "r²SCAN+U", "program": "dft", "energy_above_hull_meV_per_atom": 19, "magnetic_order": "ferrimagnetic"}, "notes_on_the_results": {"notes": ["This fit gave KCuF₃ five times its measured temperature, so with spins on Cu none of the figures below is given as a value.", "They are fitted to E = −Σ J e·e over pairs of unit vectors, so a positive J favours parallel spins. There are 7 couplings, out to 5.6 Å, which take in those of longer bonds. Of the couplings, 2 are too small to tell from none, and taken as none. The fit misses the energies by 0.09 meV per spin, where those energies span 24 meV per spin. The spins are Cu 1.0 and Co 3.0 μB, by the orders' net moments.", "The chief couplings in meV, each with the first atom's number of such neighbours and how their spins lie: Cu–Cu +0.88 (2 at 3.24 Å, parallel), −0.10 (8 at 5.62 Å, parallel); Co–Co −1.61 (2 at 3.24 Å, parallel); Cu–Co −5.02 (4 at 3.58 Å, opposed), −0.92 (4 at 3.68 Å, opposed).", "All of one atom's couplings add up to: Cu +24.7, Co +20.6 meV. In such a sum each counts as positive where it favours this order. In the model, parallel spins lie 24 meV per spin above this order, with the structure held.", "In the model this order is stable against every small turn, so no spiral, canting or other order lies lower.", "In a classical Monte Carlo (UppASD) it orders at 60 K, against 88 K in mean field. The Curie–Weiss temperature is −66 K. In a ferrimagnet the Curie–Weiss temperature describes only the susceptibility far above the transition, and says little about the transition itself.", "Magnons, by UppASD's linear spin-wave theory without anisotropy: their band is 55 meV wide, and the stiffness D of ħω = Dq² is 71 meV Å², the geometric mean of three principal values that run from 36 to 200. That is an exchange stiffness A of 0.84 pJ/m.", "With the same couplings, quantum spins that all had one S would have mean-field and Curie–Weiss temperatures (S + 1)/S times as large as these classical ones. But the model's moments differ in size, and if the real spins do too, no such factor holds.", "The remaining notes are on the crystal's structure and ground state.", "The crystal has moments on Cu, which has no U, and in our tests on such compounds the gap in r²SCAN+U was typically a third of HSE06's."]}, "run_times": {"this_property": ["r²SCAN+U single point, 11 runs (spin-polarised): from 10 s (6 atoms, 250 k-points) to 22 s (12 atoms, 160 k-points) on 4 vCPUs (AMD EPYC), summing to 2.9 min.", "r²SCAN+U single point, 4 runs (24 atoms, 96 k-points, spin-polarised): 12 to 19 s each on 16 vCPUs (AMD EPYC), summing to 57 s.", "UppASD, classical Heisenberg Monte Carlo temperature scan with the model's ground state and spin waves (2 spins and 14 couplings per cell, supercells of some thousands of spins): 34 s on 16 vCPUs (AMD EPYC).", "Together these used 36 vCPU-minutes."]}}